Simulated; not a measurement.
{"formula": "La3GaO6", "space_group": "Cmc2_1", "property": "point defect", "of": {"defect": "O vacancy", "site": ["O", "8b", 0.159, 0.0114, 0.2719]}, "method": {"name": "r²SCAN supercell at one k-point, searched from several starting structures in PBEsol, corrected for its size, and set against HSE06's band edges", "program": "VASP 6.6.1, with our DFT code for the band edges and the permittivity, and pydefect 0.10.1 for the correction", "known_error": "Seven anion vacancies' levels were 0.6 eV from measured ones on average; formation energies were 0.5 eV off for Schottky and Frenkel pairs, nearly all in halides, and a like calculation of neutral oxygen vacancies was 0.8 eV off."}, "notes": ["The remaining notes are on the crystal's structure and ground state.", "The gap in r²SCAN is typically 20 to 30% too narrow, by our tests."], "caution": "Some of these results are doubtful; see the notes after them.", "values": {"host_band_gap_eV": 5.48, "stable_charges": [2, 1, 0], "further_charges_may_be_stable": true, "transition_levels": [{"charges": "+2/+1", "above_valence_band_eV": 3.52, "below_conduction_band_eV": 1.97}, {"charges": "+1/0", "above_valence_band_eV": 4.64, "below_conduction_band_eV": 0.84}], "formation_energy_with_fermi_level_at_valence_band_top_eV": {"+2": -4.98, "+1": -1.46, "0": 3.18}, "formation_energy_with_fermi_level_in_mid_gap_eV": 0.5, "growth_for_these_energies": {"favours_the_defect": "most", "chemical_potentials_from_elements_at_0_K_eV": {"O": -3.87}, "in_equilibrium_with": ["elemental Ga", "solid La₂O₃ from the Materials Project"]}, "opposite_growth": {"chemical_potentials_from_elements_at_0_K_eV": {"O": -1.1}, "in_equilibrium_with": ["O₂ gas at 1000 K and 1 bar"], "adds_to_formation_energy_eV": 2.77}, "unpaired_electrons": {"+2": 0, "+1": 1, "0": 0}, "capture_of_a_carrier": {"charge_before": 1, "captures": "hole", "zero_phonon_line_eV": 3.52, "relaxation_energy_eV": 0.9, "mean_phonon_energy_meV": 42, "huang_rhys_factor": 21.4, "classical_barrier_to_nonradiative_capture_eV": 1.91, "emission_peak_if_radiative_eV": 2.62, "emission_width_at_300_K_eV": 0.56}}, "structure": {"cell": {"a": 9.404, "b": 11.829, "c": 5.684}, "sites": [["La", "4a", 0, 0.1053, 0], ["La", "8b", 0.1937, 0.3929, 0.0375], ["Ga", "4a", 0, 0.3085, 0.5752], ["O", "4a", 0, 0.286, 0.2537], ["O", "4a", 0, 0.4547, 0.6992], ["O", "8b", 0.1516, 0.2402, 0.7365], ["O", "8b", 0.159, 0.0114, 0.2719]], "relaxed_in": "r²SCAN", "starting_structure": "a calculated one from the Materials Project"}, "ground_state": {"method": "r²SCAN", "program": "our DFT code", "energy_above_hull_meV_per_atom": 0, "magnetic_order": "none"}, "notes_on_the_results": {"notes": ["Charges from +2 to 0 were calculated, in a supercell of 60 atoms whose images lie 9.5 Å apart. There, at one mean-value k-point, away from Γ, VASP relaxed eight defect structures with PBEsol, and then, with r²SCAN, the best at each charge that the defect held. A relaxation stops, often at its first step in the second functional, once it is predicted to gain under 4 meV more in the first or 8 meV in the second, and that gain is counted. One that runs out of steps may have up to 50 meV left. The size correction (after Kumagai and Oba) uses a static permittivity of 16.4 to 18.5 by axis. Of three sites it is on the one that is lowest at a charge of +2, by 0.38 and 0.47 eV in PBEsol. Its other charges were started only there, and on another site its levels may differ. Of the four sites that O has, only three were calculated.", "Aligned by the mean electrostatic potential, HSE06's valence-band top lies 0.68 eV below r²SCAN's, and its conduction-band bottom 0.35 eV above r²SCAN's, whose gap is 4.45 eV with the supercell's settings. Unless it is said below, a deep level stays put while those edges move, so its depth changes by that edge's shift.", "At a charge of +2, its 4 nearest La (at first 2.34 to 2.42 Å away) move about 0.2 Å outwards, and its 2 nearest O (at first 2.86 Å away) move about 0.25 Å inwards. At a charge of +1, with one unpaired electron and 84% of the atoms' spin on four La, its 4 nearest La (at first 2.34 to 2.42 Å away) move about 0.1 Å outwards, and its 2 nearest O (at first 2.86 Å away) move about 0.15 Å inwards. At a charge of 0, its 4 nearest La (at first 2.34 to 2.42 Å away) move about 0.05 Å outwards, and its 2 nearest O (at first 2.86 Å away) move about 0.05 Å inwards.", "At a charge of +1 the defect can capture a hole from the valence-band top, which frees 3.52 eV. The atoms then move, by 3.3 amu^½ Å in mass-weighted distance, and give 0.90 eV to phonons, so the emission peaks at 2.62 eV. Of that relaxation, 0.38 eV is the correction for the cell's size, mostly for the ions' polarisation beyond it. The motion and its forces are only those within the cell. By the forces that set off that motion, the phonons' mean energy is 42 meV, and so the Huang–Rhys factor is 21. That makes the band 0.46 eV wide at half its height in the cold, and 0.56 eV at 300 K. The two states' parabolas cross 1.9 eV up, which is the classical barrier to capture without light. Any error in HSE06's gap passes into these energies. Stiff modes rule the phonons' mean energy, so the Huang–Rhys factor is a lower bound. The hole is taken from its band's edge, though by this method it first traps itself in this crystal, by 0.64 eV, which would lower the zero-phonon line by as much. In our tests in GaN, this method's emission peaks were 0.15 to 0.9 eV too low.", "Much of the conduction-band bottom lies on La, whose 4f levels r²SCAN misplaces, so the defect's levels are less sure than usual. No run was made at a negative charge, since the search stops where PBEsol shows no level of the defect's own for more electrons, so such a state isn't ruled out.", "O₂ is taken as no richer than at 1000 K and 1 bar, and all else is at 0 K. With the Fermi level less than 2.49 eV above the valence-band top its energy is below zero, so it would form until it had pushed the Fermi level back.", "HSE06 often makes so wide a gap too narrow, by a few tenths of an eV or, in the widest, by over 2 eV, so levels may lie further from one edge or both than is given, and one just inside the true gap may be missed. The edges' error also passes into the formation energies of charged states, and of those with a shallow or localised carrier."]}, "run_times": {"this_property": ["Our DFT code, r²SCAN single point (20 atoms, 32 k-points): 17 s on 4 vCPUs (AMD EPYC).", "Our DFT code, HSE06 single point with band energies (20 atoms, 16 k-points, bands at 1 k-point): 1.8 min on 16 vCPUs (AMD EPYC).", "Our DFT code, r²SCAN single point with band energies (20 atoms, 54 k-points, bands at 4 k-points): 24 s on 4 vCPUs (AMD EPYC).", "Our DFT code, r²SCAN DFPT Γ-point phonons, permittivity and Born charges with their ground state (20 atoms, 32 k-points, further k-points of its own for the field's response): 55 s on 16 vCPUs (AMD EPYC).", "pydefect, finite-size charge corrections, 10 runs: 2 to 6 s each on 4 vCPUs (AMD EPYC), summing to 32 s.", "Its runs, timed or not, include those on the perfect crystal, and any on an element, but not those behind its hull of competing phases."]}}